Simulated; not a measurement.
{"title": "Dissociative adsorption, on a free monolayer of MoS₂, with one top S in 16 missing: MoCl₅ dissociates at its bond to Cl", "sort": "dissociative adsorption", "process": "Steps of this sort occur in chemical vapour and atomic layer deposition. These molecules and this surface are one of many combinations that were calculated for comparison, and need not be a working process.", "equation": "MoCl₅ → MoCl₄* + Cl*", "notation": "A star marks what is bound to the surface.", "surface": "a free monolayer of MoS₂, with one top S in 16 missing", "molecules": ["MoCl₅, molybdenum pentachloride"], "series": [{"series": "on several surfaces: MoCl₅ dissociates at its bond to Cl", "what_changes": "the surface", "here": "a free monolayer of MoS₂, with one top S in 16 missing"}, {"series": "on a free monolayer of MoS₂, with one top S in 16 missing: a precursor of Mo dissociates at its bond to Cl", "what_changes": "the rest of the precursor", "here": "MoCl₅"}], "method": {"slab": "The sheet has the bulk crystal's lattice, and one atom is held so that it can't drift. The cell has r²SCAN+rVV10's own lattice constants. For this record DFT relaxed all but the 1 held atoms of the slab's 47 (Mo₁₆S₃₁), in a periodic cell of 12.69 by 12.69 Å at 120° (1.40 nm²) that is 22.5 Å high. Any DFT that went into making the slab beforehand, as for its lattice constants, was done in our DFT code, another plane-wave PAW code.", "dft": "Plane-wave PAW DFT in VASP 6.6.1, with a cutoff of 500 eV, a 2×2 mesh of k-points shifted from Γ by 0.5 and 0.5 of a step, Gaussian smearing of 0.01 eV and a dipole correction. Each gas is one molecule in a box, at the same cutoff. The PAW datasets are VASP's Cl_h, Mo_sv_GW and S_h, whose projectors are applied in real space on slabs. Structures were converged on r²SCAN+rVV10's own forces, to 0.03 eV/Å unless a doubt says otherwise, by our optimiser, in which a learned potential only chooses the next point. Each energy is then a single point from a fresh start, with its total moment held at a whole number. Where a closed shell on a slab had orbitals that polarise easily, or a narrow gap, a start with opposed moments was tried too, and a triplet if that won, if the gap was narrow or, in r²SCAN+rVV10, if one atom had filled and empty levels close together. A molecule with a small gap was tried at other total moments. Other methods began from r²SCAN+rVV10's moments, and on a slab kept an open shell's total. The lowest state is given, and that search can miss a lower one. The values in HSE06-D3(BJ), rev-vdW-DF2 and RPBE are such single points on r²SCAN+rVV10's structures, and not those methods' own minima or saddles. RPBE has no dispersion term, so can put a state that dispersion binds, as it does a large adsorbed molecule, far too high. Short launches in RPBE start each run, seed its spins, and print the charges of r²SCAN+rVV10's orbitals, which they then hold still. Their energies and forces, of which VASP can warn, aren't used.", "search": "Paths were searched with the potential PET-MAD (PET-MAD-S 1.6, learned from r²SCAN without spin), with D3(BJ) added. From 6 choices of reacting atoms it relaxed 210 poses with the bonds half made, tried to climb from 35 of them to saddles, and drove the bonds from 20 other starts, and found 44 paths, repeats included. The choices were of these sorts: with the molecule's Mo brought to an S atom bonded to three Mo, and its Cl to a Mo atom bonded to five S; with the molecule's Mo brought to an S atom bonded to three Mo, and its Cl to a Mo atom bonded to five S, across the bond between those. A second learned potential made 145 further searches for saddles and relaxed 200 poses of the adsorbed gas. 3 of the lowest paths were then tried in DFT. A path, or another reaction altogether, may exist.", "zero_point_terms": "They are harmonic, from the vibrations of 15 atoms at and around the reacting bonds, with all the others held. Each is for r²SCAN+rVV10's own states, and needn't suit a method whose value is between others. DFT's are from central differences of 0.03 Å, which soften the turning of an X–H, so that a free H₂'s or HF's reads up to about 200i cm⁻¹. "}, "known_errors": ["This sort of step missed our check against measurements. Against 2 measured activation energies of water's and methanol's sticking on Si(001), with zero-point terms added, r²SCAN+rVV10 was off by 0.45 eV on average (123% of their mean size), and too low in each. On the same structures the error was 0.27 eV (74%) in HSE06-D3(BJ), 0.33 eV (92%) in rev-vdW-DF2, 0.15 eV (40%) in RPBE. An apparent activation energy of sticking is only a rough measure of the saddle's energy from the gas. No precursor was checked. These checks, and any counts of repeated searches, are from calculations in our DFT code, another code. On our DFT code's structures for 81 cases, VASP's barriers and energies differed from that code's by a mean 0.016 eV in r²SCAN+rVV10 (1.4% of their mean size), by 0.009 eV or less in HSE06-D3(BJ) and RPBE (under 1%), and by 0.031 eV in rev-vdW-DF2 (3%). In the 38 quickest of 64 cases that were repeated whole, r²SCAN+rVV10's values differed by a median 0.013 eV (1%). But three of those searches ended with another path or site, and had values up to fourfold, or 1.5 eV, apart.", "In 97 random steps of this kind, searched with one potential, a second search with twice the tries found a path more than 0.1 eV lower, or one with no barrier, in 16, where barriers averaged 0.9 eV. Three slower ones hadn't ended, and neither search can find a mechanism that wasn't among its routes.", "In our DFT code, a finer k-mesh moved barriers and reaction energies by under 0.01 eV on average (under 1%), and by 0.17 eV at most.", "Energies are electronic ones, extrapolated to no smearing, with no zero-point, thermal or entropy terms and no spin–orbit coupling. They hold for this slab and coverage, and the slab's size wasn't varied for this case."], "doubts": ["Some of these results are doubtful; see the notes after them."], "reacting_bonds": {"where_the_product's_search_began": "with the molecule's Mo brought to an S atom bonded to three Mo, and its Cl to a Mo atom bonded to five S", "bonds_to_form": ["Mo48–S37", "Cl50–Mo20"], "bonds_to_break": ["Mo48–Cl50"]}, "outcome": "No path for this step was found, so the barrier is unknown. One search ended thus: “The search hadn't ended after 85 DFT calculations.” The surface after the step is the product that the potential put first, relaxed by DFT. The lowest product found is another.", "values": [{"quantity": "barrier", "definition": "No path was found.", "eV": null}, {"quantity": "adsorption energy", "definition": "The energy of the adsorbed complex less that of the reactants apart. It's negative where the gas binds, before it reacts. Only places near the reacting sites were searched.", "eV": {"r²SCAN+rVV10": -0.61, "HSE06-D3(BJ)": -1.02, "rev-vdW-DF2": -0.6, "RPBE": 0.34}, "agreement": "The slab's 3 methods with dispersion agree on the sign, and span 0.42 eV, or 69% of r²SCAN+rVV10's value. RPBE, without dispersion, has the opposite sign to r²SCAN+rVV10.", "zero_point_term_to_add_eV": {"r²SCAN+rVV10": 0.01}}, {"quantity": "reaction energy", "definition": "The energy of the surface after the step less that of the reactants apart. It's negative where the step releases energy.", "eV": {"r²SCAN+rVV10": -0.7, "HSE06-D3(BJ)": -1.78, "rev-vdW-DF2": -0.51, "RPBE": 1.33}, "agreement": "The slab's 3 methods with dispersion agree on the sign, and span 1.27 eV, or 181% of r²SCAN+rVV10's value. RPBE, without dispersion, has the opposite sign to r²SCAN+rVV10.", "zero_point_term_to_add_eV": {"r²SCAN+rVV10": 0.02}}, {"quantity": "reaction energy to the lowest product found", "definition": "The same equation's energy, to the lowest product of a separate search over sites and conformers, which a learned potential proposed and DFT relaxed. No path to that product was calculated. This case's series take this value. Its route or site, before it relaxed: with the molecule's Mo brought to an S atom bonded to three Mo, and its Cl to a Mo atom bonded to five S, across the bond between those. In it Mo20 is bonded to S1, S16, S36, S4, S33 and Cl50; S33 is bonded to Mo48, Mo21, Mo17 and Mo20; Mo48 is bonded to Cl53, Cl52, Cl51, Cl49 and S33; Cl50 is bonded to Mo32, Mo31 and Mo20.", "eV": {"r²SCAN+rVV10": -0.84, "HSE06-D3(BJ)": -1.84, "rev-vdW-DF2": -0.71, "RPBE": 1.16}, "agreement": "The slab's 3 methods with dispersion agree on the sign, and span 1.13 eV, or 135% of r²SCAN+rVV10's value. RPBE, without dispersion, has the opposite sign to r²SCAN+rVV10."}], "notes": ["HSE06-D3(BJ)'s values, and any that build on them, are less sure for the adsorbed complex and the surface after the step, where r²SCAN+rVV10's gap is under 0.3 eV, since exact exchange on so few k-points can open a false gap.", "HSE06-D3(BJ)'s exact exchange is on VASP's coarser grid (PRECFOCK = Fast). "], "states": {"about": "All of these are r²SCAN+rVV10's, unless a key names another method. An atom's number is its place in the cell, and a bonded neighbour is any atom within about 1.3 times the sum of the covalent radii, which at a saddle can be a mere contact. Energies count from the surface before the step, with any arriving gas far away. An atom's moment is that within its Voronoi cell. A slab's gap and edges are those of the whole thin slab at its k-points, surface states and underside included, so they aren't the material's own. Those points omit Γ, so they can overstate even the slab's gap, and serve only to compare states. Where a molecule has no bound empty level, its LUMO is a state of its box. The dipole is the whole cell's, and is positive where its positive end is on top. Bader's charges are from VASP's smooth valence density, in basins that critic2 found, and in tests lay up to 0.23 e from those of our DFT code (about 6% of Si's, and 10% of H's). ", "in_order": [{"state": "the surface before the step", "is": "a minimum", "bonded_neighbours_Å": {"Mo20": "S16 2.37, S1 2.39, S4 2.39, S33 2.39, S36 2.39", "S37": "Mo21 2.40, Mo24 2.40, Mo25 2.41"}, "bader_charges_e": {"Mo20": 1.13, "S37": -0.65}, "gap_eV": {"r²SCAN+rVV10": 1.22, "HSE06-D3(BJ)": 1.68}, "band_edges_from_the_vacuum_eV": {"r²SCAN+rVV10": {"highest_filled": -6.06, "lowest_empty": -4.84}, "HSE06-D3(BJ)": {"highest_filled": -6.29, "lowest_empty": -4.61}}, "dipole_e_Å": 0.0}, {"state": "the arriving gas", "is": "a molecule of MoCl₅", "lengths_Å": {"Mo48–Cl50": 2.31}, "bonded_neighbours_Å": {"Mo48": "Cl53 2.22, Cl52 2.23, Cl49 2.24, Cl50 2.31, Cl51 2.31", "Cl50": "Mo48 2.31"}, "bader_charges_e": {"Mo48": 2.06, "Cl50": -0.46}, "moments_muB": {"molecule": 1.0, "Mo48": 0.84}, "homo_lumo_gap_eV": {"r²SCAN+rVV10": 0.49, "HSE06-D3(BJ)": 1.56}}, {"state": "the adsorbed complex", "is": "a minimum off the path, the lowest that was found with the gas whole, which may lie at another site", "energy_eV": -0.61, "lengths_Å": {"Mo48–Cl50": 2.31, "Cl52–S34": 3.57, "Cl52–S33": 3.7}, "bonded_neighbours_Å": {"S33": "Mo17 2.39, Mo20 2.39, Mo21 2.43", "S34": "Mo22 2.40, Mo18 2.40, Mo17 2.42", "Mo48": "Cl53 2.21, Cl49 2.25, Cl52 2.25, Cl50 2.31, Cl51 2.31", "Cl50": "Mo48 2.31", "Cl52": "Mo48 2.25"}, "bader_charges_e": {"S33": -0.67, "S34": -0.65, "Mo48": 2.04, "Cl50": -0.46, "Cl52": -0.4, "sum over the atoms from the gas": -0.06}, "moments_muB": {"cell": 1.0, "Mo48": 0.87}, "gap_eV": {"r²SCAN+rVV10": 0.11, "HSE06-D3(BJ)": 0.55}, "dipole_e_Å": 0.12}, {"state": "the surface after the step", "is": "a minimum", "energy_eV": -0.7, "lengths_Å": {"Mo48–S37": 2.43, "Cl50–Mo20": 2.49, "Mo48–Cl50": 5.93}, "bonded_neighbours_Å": {"Mo20": "S4 2.39, S33 2.40, S36 2.40, S1 2.40, S16 2.41, Cl50 2.49", "S37": "Mo48 2.43, Mo25 2.44, Mo21 2.45, Mo24 2.46", "Mo48": "Cl51 2.31, Cl53 2.31, Cl49 2.32, Cl52 2.33, S37 2.43", "Cl50": "Mo20 2.49, Mo31 2.49, Mo32 2.79"}, "bader_charges_e": {"Mo20": 1.28, "S37": -0.76, "Mo48": 1.84, "Cl50": -0.52, "sum over the atoms from the gas": -0.67}, "moments_muB": {"cell": 1.0, "Mo48": 1.49, "Mo32": -0.68, "Mo20": -0.11}, "gap_eV": {"r²SCAN+rVV10": 0.0, "HSE06-D3(BJ)": 0.77}, "band_edges_from_the_vacuum_eV": {"HSE06-D3(BJ)": {"highest_filled": -6.06, "lowest_empty": -5.3}}, "dipole_e_Å": -0.52, "other_bonds_since_the_reactants": "Mo31–Cl50 and Mo32–Cl50 formed"}]}, "structures": {"about": "Positions in Å of the reacting groups and the atoms that hold them, with the vacuum along +z. The slab is periodic in its plane, so two bonded atoms may be printed a cell apart. The minima and saddles are r²SCAN+rVV10's.", "the surface before the step": "S1 -4.76 11.91 6.05; S4 -3.20 9.20 6.05; S16 -6.36 9.18 6.00; Mo20 -4.82 10.07 7.57; Mo21 -3.19 12.83 7.64; Mo24 -1.61 10.10 7.65; Mo25 -0.01 12.84 7.66; Mo31 -6.36 7.40 7.57; Mo32 -7.90 10.07 7.57; S33 -4.82 11.85 9.16; S36 -3.27 9.17 9.16; S37 -1.61 11.92 9.21", "the surface after the step": "S1 -4.76 11.91 6.05; S4 -3.20 9.20 6.05; S16 -6.36 9.18 6.08; Mo20 -4.76 10.10 7.63; Mo21 -3.21 12.85 7.63; Mo24 -1.60 10.07 7.63; Mo25 -0.01 12.85 7.62; Mo31 -6.36 7.33 7.61; Mo32 -8.02 10.13 7.47; S33 -4.82 11.96 9.14; S36 -3.17 9.14 9.16; S37 -1.60 11.93 9.23; Mo48 -1.57 11.93 11.66; Cl49 -3.59 10.84 11.96; Cl50 -6.25 9.10 9.36; Cl51 -0.48 9.97 12.19; Cl52 0.46 13.03 11.96; Cl53 -2.61 13.93 12.19"}, "notes_on_the_results": {"doubts": ["In the surface after the step the slab has no gap over its k-points, as where a carrier spreads through it, so its total moment is only the one that was imposed. "]}, "run_times": ["search for the step's paths with the learned potential PET-MAD and D3(BJ) (53 atoms): 1,948 s on 16 vCPUs (AMD EPYC).", "first guesses at the step's saddles with the learned potential PET-MAD and D3(BJ) (53 atoms): 163 s on 16 vCPUs (AMD EPYC).", "searches for saddles and their ends with a learned potential, and not DFT, 3 runs (53 atoms): 13 to 203 s each on one shared H100.", "turning groups about their bonds, with no energies: 2 s on 4 vCPUs (AMD EPYC).", "relaxations with a learned potential, and not DFT, 2 runs (53 atoms): 11 to 66 s each on one shared H100.", "checks of the proposed structures with the learned potential PET-MAD and D3(BJ), 2 runs (53 atoms): 20 to 47 s each on 8 vCPUs (AMD EPYC, Intel Xeon).", "r²SCAN+rVV10 relaxation in VASP, with the learned potential PET-MAD choosing the steps, 9 runs (47 to 53 atoms): 422 to 7,177 s each on 32 vCPUs (AMD EPYC, Intel Xeon).", "r²SCAN+rVV10 single point in VASP, after a rough start in RPBE, 9 runs (47 to 53 atoms): 1,437 to 3,675 s each on 32 vCPUs (AMD EPYC, Intel Xeon).", "r²SCAN+rVV10 relaxation of a molecule in VASP, with the learned potential PET-MAD choosing the steps (6 atoms): 2,352 s on 8 vCPUs (AMD EPYC).", "r²SCAN+rVV10 single point of a molecule in VASP, after a rough start in RPBE (6 atoms): 1,241 s on 8 vCPUs (AMD EPYC).", "r²SCAN+rVV10 search for saddles and their ends in VASP, with the learned potential PET-MAD choosing the steps (53 atoms): 86,617 s on 32 vCPUs (AMD EPYC).", "search for the lowest product with the learned potential PET-MAD and D3(BJ) (53 atoms): 154 s on 16 vCPUs (AMD EPYC).", "rev-vdW-DF2 single point in VASP, after a rough start in RPBE, 3 runs (53 atoms): 481 to 1,995 s each on 32 vCPUs (AMD EPYC).", "RPBE single point in VASP, after a rough start in RPBE, 3 runs (53 atoms): 363 to 957 s each on 32 vCPUs (AMD EPYC, Intel Xeon).", "HSE06-D3(BJ) single point in VASP, after a rough start in RPBE, 4 runs (47 to 53 atoms): 5,147 to 8,436 s each on 32 vCPUs (AMD EPYC, Intel Xeon).", "rev-vdW-DF2 single point of a molecule in VASP, after a rough start in RPBE (6 atoms): 3,256 s on 8 vCPUs (Intel Xeon).", "RPBE single point of a molecule in VASP, after a rough start in RPBE (6 atoms): 953 s on 8 vCPUs (Intel Xeon).", "HSE06-D3(BJ) single point of a molecule in VASP, after a rough start in RPBE (6 atoms): 1,638 s on 8 vCPUs (Intel Xeon).", "rev-vdW-DF2 single point in VASP, after a rough start in RPBE (47 atoms): 1,208 s on 16 vCPUs (AMD EPYC).", "RPBE single point in VASP, after a rough start in RPBE (47 atoms): 862 s on 16 vCPUs (AMD EPYC).", "r²SCAN+rVV10 force constants by finite differences in VASP, 3 runs (47 to 53 atoms): 7,733 to 23,450 s each on 32 vCPUs (AMD EPYC).", "r²SCAN+rVV10 force constants by finite differences in VASP (6 atoms): 15,919 s on 8 vCPUs (AMD EPYC)."]}